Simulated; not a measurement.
{"formula": "Sr2OsH6", "space_group": "Fm-3m", "property": "refractive index and optical absorption", "method": {"name": "r²SCAN by independent particles, moved to HSE06's gap, without excitons, local fields, phonons or spin–orbit coupling", "program": "dft", "known_error": "In our tests on 54 crystals with direct gaps over 1.2 eV, it missed the refractive index measured below the gap by 3% on average, while Abbe numbers were about a quarter too high, and absorption near the edge was often only half the measured."}, "notes": ["If p, d or f levels of Os form a band edge, spin–orbit coupling mixes them, which can brighten a weak or forbidden transition, though not one that parity forbids.", "If this gap lies between the filled and the empty d levels of Os, excitations within that shell can absorb light far below it.", "The onsets share the error of HSE06's gap. In our tests on 13 compounds of Ru, Rh or Os without moments, to which it gave under 2.3 eV, HSE06's gap was always wider than the measured one, by 0.35 eV on average.", "The remaining notes are on the crystal's structure and ground state.", "The gap in r²SCAN is typically 20 to 30% too narrow, by our tests.", "With spin–orbit coupling a gap in r²SCAN is usually too narrow, so it needn't be nearer the real one than the gap without."], "caution": "Some of these results are doubtful; see the notes after them.", "structure": {"cell": {"a": 7.617}, "sites": [["Sr", "8c", 0.25, 0.25, 0.25], ["Os", "4a", 0, 0, 0], ["H", "24e", 0.2263, 0, 0]], "relaxed_in": "r²SCAN", "starting_structure": "a calculated one from the Materials Project"}, "values": {"refractive_index_at_long_wavelengths": 2.03, "electronic_permittivity": 4.11, "refractive_index_at_589_nm": 2.08, "abbe_number": 28, "onset_of_direct_absorption_at_1_per_μm_eV": 4.21, "onset_above_band_gap_eV": 0.53, "onset_of_direct_absorption_at_10_per_μm_eV": 4.9, "direct_absorption_at_589_nm_per_μm": 0, "efficiency_of_an_ideal_solar_cell_0.5_μm_thick_by_direct_absorption_percent": 0.0}, "ground_state": {"method": "r²SCAN", "program": "dft", "energy_above_hull_meV_per_atom": 0, "magnetic_order": "none"}, "notes_on_the_results": {"notes": ["Every transition is moved up by 0.88 eV, which makes the least direct gap 3.73 eV, as in HSE06. The band gap in HSE06 is 3.68 eV, and without phonons nothing is absorbed between the two.", "The transition across r²SCAN's least direct gap, at X, is forbidden or nearly so: its Kane energy 2|p|²/m is under 0.01 eV. The first transition at that point whose mean Kane energy is 1 eV or more lies 1.85 eV higher.", "Direct absorption that is under 1 per μm, but can still matter in a thick piece, begins at the least direct gap of 3.73 eV.", "Up to 11 eV, the mean ε₂, smoothed, has peaks of 6.6 at 7.3 eV and 7.7 at 9.1 eV.", "Spin–orbit coupling, which is left out, narrows the least direct gap by 0.22 eV, and may move the onsets by as much."]}, "run_times": {"this_property": ["HSE06 single point with band energies (9 atoms, 5×5×5 k-mesh, bands at 3 k-points): 11 s on 16 vCPUs (AMD EPYC).", "r²SCAN single point with independent-particle optics, 2 runs (9 atoms, 6×6×6 k-mesh): 4 s (1 k-point for the optics, 30 empty bands) and 10 s (41 empty bands) on 4 vCPUs (AMD EPYC).", "Together these used 3.9 vCPU-minutes."]}}